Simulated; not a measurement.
{"formula": "RbPbCrCl6", "space_group": "P312", "property": "electric field gradients and quadrupole couplings", "method": {"name": "r²SCAN+U+rVV10 (U = 1 eV on Cr)", "program": "dft", "known_error": "In our tests on 74 crystals, none a known magnet or with a U, 83 quadrupole couplings lay typically 10% from the measured ones, but small ones can be far off, and in four salts with nearly degenerate d orbitals Fe's Mössbauer splittings were mostly 1.6 to 3 times too large."}, "notes": ["The gradients are for atoms at rest. Vzz is the tensor's principal value of largest size. A coupling is the size of eQVzz/h, for the isotope's tabulated quadrupole moment Q (Stone, IAEA, INDC(NDS)-0833, 2021).", "Spin–orbit coupling is left out, which can move the gradients at and beside Pb. In our tests it moved some heavy elements' by next to nothing, and Bi's in Bi₂Se₃ by over half.", "We haven't compared a gradient at Pb with measurement, so the known error doesn't cover it.", "The gradients are those of the magnetic state, whose order, uneven filling of the orbitals or slight distortion can give a site a gradient or an asymmetry that the structure's symmetry forbids. Where it makes a site's atoms differ, the largest is given. An NQR line leaves out the hyperfine field of that order, which would split it.", "The remaining notes are on the crystal's structure and ground state.", "In our tests on five chlorides and bromides, the gap in r²SCAN with a U was up to 1.5 eV too narrow.", "r²SCAN+U+rVV10 can choose the wrong magnetic order, or give one to a crystal that really has none."], "structure": {"cell": {"a": 6.954, "c": 6.675}, "sites": [["Rb", "1a", 0, 0, 0], ["Pb", "1d", "1/3", "2/3", 0.5], ["Cr", "1f", "2/3", "1/3", 0.5], ["Cl", "6l", 0.3952, 0.0551, 0.7093]], "relaxed_in": "r²SCAN+U+rVV10 (U = 1 eV on Cr)", "starting_structure": "a calculated one from the Alexandria database"}, "values": {"sites": {"Rb": {"Vzz_1e21_V_per_m2": -1.4, "asymmetry": 0.0, "isotope": "87Rb", "quadrupole_coupling_size_MHz": 4.53, "highest_NQR_line_MHz": 2.27}, "Pb": {"Vzz_1e21_V_per_m2": 10.7, "asymmetry": 0.01}, "Cr": {"Vzz_1e21_V_per_m2": 0.011, "asymmetry": 0.09, "isotope": "53Cr", "quadrupole_coupling_size_MHz": 0.038, "highest_NQR_line_MHz": 0.019}, "Cl": {"Vzz_1e21_V_per_m2": 10.4, "asymmetry": 0.73, "Vzz_axis": "towards a neighbouring Cr", "isotope": "35Cl", "quadrupole_coupling_size_MHz": 20.6, "highest_NQR_line_MHz": 11.2}}}, "ground_state": {"method": "r²SCAN+U+rVV10", "program": "dft", "energy_above_hull_meV_per_atom": 75, "magnetic_order": "antiferromagnetic"}, "notes_on_the_results": {"notes": ["By Löwdin's projections, Cl's p orbital along the axis of Vzz holds 1.73 electrons, and the two across it 1.89 each on average. These counts move charge from anions to cations, so they compare only between sites with like neighbours, and to about 0.03 electron. In our tests an imbalance of under 0.2 electron followed the gradient poorly."]}, "run_times": {"this_property": ["r²SCAN+U+rVV10 single point with electric field gradients (18 atoms, 96 k-points, spin-polarised): 1.9 min on 16 vCPUs (Intel Xeon).", "r²SCAN+U+rVV10 single point (18 atoms, 96 k-points, spin-polarised): 2.6 min on 16 vCPUs (Intel Xeon).", "Together these used 73 vCPU-minutes."]}}